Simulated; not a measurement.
{"formula": "Cu13TiSb3S16", "space_group": "P-43n", "property": "electric field gradients and quadrupole couplings", "method": {"name": "r²SCAN", "program": "dft", "known_error": "In our tests on 74 crystals, 83 quadrupole couplings of various elements lay typically 10% from the measured ones, and within 25% four times in five, though small ones can be far off."}, "notes": ["The gradients are for atoms at rest. Vzz is the tensor's principal value of largest size. A coupling is the size of eQVzz/h, for the isotope's tabulated quadrupole moment Q (Stone, IAEA, INDC(NDS)-0833, 2021). A site's number counts its element's sites in the structure's order.", "Spin–orbit coupling is left out, which can move the gradients at and beside Sb. In our tests it moved some heavy elements' by next to nothing, and Bi's in Bi₂Se₃ by over half.", "The remaining notes are on the crystal's structure and ground state.", "r²SCAN puts Cu's and Ag's filled d levels too high, so such a compound's gap is typically 0.6 to 1.1 eV too narrow, and can close."], "caution": "The crystal's structure or ground state is in some doubt; see the notes after the results.", "values": {"sites": {"Cu1": {"Vzz_1e21_V_per_m2": -1.22, "asymmetry": 0.0, "Vzz_axis": "along ⟨100⟩", "isotope": "63Cu", "quadrupole_coupling_size_MHz": 6.51, "highest_NQR_line_MHz": 3.25}, "Cu2": {"Vzz_1e21_V_per_m2": 0.93, "asymmetry": 0.0, "Vzz_axis": "along ⟨111⟩ (towards a neighbouring S)", "isotope": "63Cu", "quadrupole_coupling_size_MHz": 4.96, "highest_NQR_line_MHz": 2.48}, "Cu3": {"Vzz_1e21_V_per_m2": 4.18, "asymmetry": 0.59, "Vzz_axis": "at 81° to its shortest bond (to S)", "isotope": "63Cu", "quadrupole_coupling_size_MHz": 22.2, "highest_NQR_line_MHz": 11.7}, "Ti": {"Vzz_1e21_V_per_m2": 0.0}, "Sb": {"Vzz_1e21_V_per_m2": 0.019, "asymmetry": 0.0, "isotope": "121Sb", "quadrupole_coupling_size_MHz": 0.248, "highest_NQR_line_MHz": 0.074}, "S1": {"Vzz_1e21_V_per_m2": -2.06, "asymmetry": 0.0, "isotope": "33S", "quadrupole_coupling_size_MHz": 3.45, "highest_NQR_line_MHz": 1.73}, "S2": {"Vzz_1e21_V_per_m2": 15.7, "asymmetry": 0.04, "isotope": "33S", "quadrupole_coupling_size_MHz": 26.4, "highest_NQR_line_MHz": 13.2}}}, "structure": {"cell": {"a": 10.743}, "sites": [["Cu", "6c", 0.25, 0.5, 0], ["Cu", "8e", 0.2503, 0.2503, 0.2503], ["Cu", "12f", 0.2546, 0, 0], ["Ti", "2a", 0, 0, 0], ["Sb", "6d", 0.25, 0, 0.5], ["S", "8e", 0.1229, 0.1229, 0.1229], ["S", "24i", 0.1207, 0.1324, 0.6299]], "relaxed_in": "r²SCAN", "starting_structure": "a calculated one from the Open Quantum Materials Database"}, "ground_state": {"method": "r²SCAN", "program": "dft", "energy_above_hull_meV_per_atom": 8, "magnetic_order": "none"}, "notes_on_the_results": {"notes": ["By Löwdin's projections, Cu1's d orbitals hold 9.76 electrons, and dxy + dx²−y² − (dxz + dyz)/2 − dz² is −0.03, with z along the axis of Vzz; Cu2's d orbitals hold 9.77 electrons, and dxy + dx²−y² − (dxz + dyz)/2 − dz² is −0.03, with z along the axis of Vzz; Cu3's d orbitals hold 9.76 electrons, and dxy + dx²−y² − (dxz + dyz)/2 − dz² is +0.05, with z along the axis of Vzz. These counts move charge from anions to cations, so they compare only between sites with like neighbours, and to about 0.03 electron. A positive imbalance makes Vzz more positive, but uneven p orbitals, which aren't counted, often outweigh it.", "The remaining notes are on the crystal's structure and ground state.", "The ground state's band edges weren't searched for again with spin–orbit coupling, so its gap with that may be too wide."]}, "run_times": {"this_property": ["r²SCAN single point with electric field gradients (66 atoms, 32 k-points): 72 s on 16 vCPUs (Intel Xeon).", "r²SCAN single point (66 atoms, 32 k-points): 84 s on 16 vCPUs (Intel Xeon).", "Together these used 42 vCPU-minutes."]}}